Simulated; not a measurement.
{"formula": "Mg3Mn4O7", "space_group": "Immm", "property": "band gap and magnetic moments under pressure", "method": {"name": "r²SCAN+U (U = 1.7 eV on Mn), from cells of slightly less and more volume with the shape and atoms relaxed, at 0 K", "program": "dft", "known_error": "In our tests of r²SCAN on nine mostly stiff crystals without moments, the gap's dE/d ln V was on average 1.0 eV from the measured one and its dE/dP 7 meV per GPa, though a soft crystal's error per GPa can be many times that, and those tests say nothing of a magnet's slopes."}, "notes": ["The remaining notes are on the crystal's structure and ground state.", "In our tests on oxides of divalent Mn or Ni, the gap in r²SCAN with a U was mostly too narrow, by up to 1.8 eV.", "r²SCAN+U can choose the wrong magnetic order, or give one to a crystal that really has none."], "values": {"gap_slope_with_pressure_meV_per_GPa": 20.9, "gap_slope_with_log_volume_eV": -3.37, "least_direct_gap_slope_with_log_volume_eV": -3.15, "log_moment_slope_with_log_volume": 0.13, "hydrostatic_bulk_modulus_GPa": 161}, "structure": {"cell": {"a": 3.059, "b": 4.356, "c": 21.646}, "sites": [["Mg", "2a", 0, 0, 0], ["Mg", "4i", 0, 0, 0.1412], ["Mn", "4i", 0, 0, 0.2851], ["Mn", "4i", 0, 0, 0.4286], ["O", "2d", 0.5, 0, 0.5], ["O", "4j", 0.5, 0, 0.0703], ["O", "4j", 0.5, 0, 0.2085], ["O", "4j", 0.5, 0, 0.3565]], "relaxed_in": "r²SCAN+U (U = 1.7 eV on Mn)", "starting_structure": "a calculated one from the Materials Project"}, "ground_state": {"method": "r²SCAN+U", "program": "dft", "energy_above_hull_meV_per_atom": 27, "band_gap_eV": 2.51, "magnetic_order": "antiferromagnetic"}, "notes_on_the_results": {"notes": ["With 2% less and more volume (steps of 0.02 in ln V), and the shape and atoms relaxed, in the same magnetic order, the pressure changes by +3.36 and −3.09 GPa, which is a bulk modulus of 161 GPa. Each 1% of volume changes a by 0.35%, b by 0.33% and c by 0.32%.", "The r²SCAN+U gap changes by +68 meV when squeezed and by −67 meV when stretched, so dE/d ln V is −3.37 eV and dE/dP is 20.9 meV per GPa.", "The least direct gap changes by +64 meV when squeezed and by −62 meV when stretched, so its dE/d ln V is −3.15 eV and its dE/dP is 19.5 meV per GPa.", "The integral of the spin density's size, which is 1.35 μB per atom, changes by −0.25% when squeezed and by +0.25% when stretched, so d ln m/d ln V is 0.13."]}, "run_times": {"this_property": ["r²SCAN+U relaxation in a fixed cell, 7 runs (28 atoms, 162 k-points, spin-polarised): from 20 s (1 step) to 79 s (2 steps) on 16 vCPUs, summing to 5.2 min.", "r²SCAN+U single point with band energies, 3 runs (28 atoms, 162 k-points, bands at 44 k-points, spin-polarised): 27 to 36 s each on 16 vCPUs, summing to 93 s.", "Together these used 1.8 vCPU-hours."]}}